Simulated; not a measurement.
{"formula": "Bi2O3", "space_group": "P-42_1c", "property": "core-level shift in X-ray photoemission", "of": {"line": "O 1s", "reference": "IrO₂, in space group 136"}, "method": {"name": "r²SCAN without spin–orbit coupling, with a core electron taken out of one atom in a supercell of 40 atoms, and the valence electrons relaxed (ΔSCF). Our own script subtracts the reference crystal's result", "program": "VASP 6.6.1, with our DFT code and pydefect 0.10.1 for a charged supercell's images", "known_error": "In our tests on 16 lines of oxides with a gap, 11 shifts were 0.4 to 1.5 eV above the measured ones, by 1.1 on average, and the others, which were Ti's and those of the narrow-gap Bi₂O₂Se, were up to 0.8 below them."}, "notes": ["The hole leaves the supercell charged. The screening part includes a correction of +0.41 eV for its periodic images, with the electrons' permittivity of 5.7 to 5.8 that our DFT code gives in r²SCAN.", "Counted from the valence band's top, as the known error's measurements of such crystals are too, a shift tells as much of that top as of the atom's charge. Counted from the Fermi level, as most spectra are, the line would lie higher by up to that top's real distance from the conduction band. The top is r²SCAN's, whose error differs between kinds of state, so a small shift between two crystals with unlike tops may be the functional's.", "The sites of O are numbered as the structure lists them, and a value without a site is the mean over its atoms.", "A positive shift is a higher binding energy than the reference's. The initial-state part is from the level's depth in the ground state, and the screening part is positive where the hole is screened less well than in the reference. Satellites, vibrations and surfaces are left out.", "The level's depth is from the crystal's own cell, and the screening part from two runs of the supercell with the same settings, with the hole and without. There the hole's atom is a species of its own, and the others may have softer PAW files.", "The reference was calculated at its measured structure.", "The remaining notes are on the crystal's structure and ground state.", "A real form can lie above another if it is made at high pressure or temperature. DFT can also misrank two forms, as r²SCAN puts rutile above anatase, and hcp Co above bcc.", "With spin–orbit coupling a gap in r²SCAN is usually too narrow, so it needn't be nearer the real one than the gap without."], "structure": {"cell": {"a": 7.851, "c": 5.637}, "sites": [["Bi", "8e", 0.0271, 0.2586, 0.243], ["O", "4d", 0, 0.5, 0.4018], ["O", "8e", 0.1794, 0.2111, 0.5467]], "relaxed_in": "r²SCAN", "starting_structure": "a measured one from the Crystallography Open Database"}, "values": {"binding_energy_from_the_valence_band_top_eV": 527.88, "binding_energy_shift_eV": -2.12, "initial_state_part_eV": -2.93, "screening_part_eV": 0.81, "binding_energy_from_the_valence_band_top_by_site_eV": {"O1": 528.28, "O2": 527.68}, "binding_energy_shift_by_site_eV": {"O1": -1.72, "O2": -2.32}, "initial_state_part_by_site_eV": {"O1": -2.57, "O2": -3.11}, "screening_part_by_site_eV": {"O1": 0.85, "O2": 0.79}, "counted_from": "the valence band's top", "reference_counted_from": "the Fermi level"}, "ground_state": {"method": "r²SCAN", "program": "our DFT code", "energy_above_hull_meV_per_atom": 8, "magnetic_order": "none"}, "notes_on_the_results": {"notes": ["The remaining notes are on the crystal's structure and ground state.", "The crystal lies 8 meV per atom above another structure of this formula, a measured one (COD 1526458) in space group P2_1/c.", "Without spin–orbit coupling, a wide gap in r²SCAN of an oxide of Bi is typically within about 10% of the measured edge of absorption."]}, "run_times": {"this_property": ["Our DFT code, r²SCAN DFPT permittivity and Born charges with their ground state (20 atoms, 54 k-points, 54-point k-mesh for the density and further k-points of its own for the field's response): 15 s on 16 vCPUs (AMD EPYC).", "pydefect, image-charge correction: 2 s on 4 vCPUs (AMD EPYC).", "Its runs, timed or not, include those on its reference."]}}